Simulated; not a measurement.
{"formula": "ThSbTe", "space_group": "P4/nmm", "property": "optical response and colour of a metal", "method": {"name": "r²SCAN+rVV10", "program": "dft", "known_error": "In our tests on 21 metals, its reflectance near 633 nm missed the measured one by 4 percentage points in the median, but by 19 to 28 in copper, TiN and AuAl₂, and in an earlier test by 38 in VN."}, "notes": ["The spectrum is that of independent particles, without local fields or spin–orbit coupling. The free electrons' damping isn't calculated, but taken as 0.1 eV. The transitions between bands are smeared by 0.1 eV, and their lifetimes, which would smooth peaks and dips, are left out.", "A reflectance is a flat surface's at normal incidence, and the colour is that of its mirror reflection in daylight. They and ε are means over polarisations. The film is free-standing and has that mean ε, and the sunlight is AM1.5G. The sphere is far smaller than the wavelength, and a value for a range is a mean over photon energy. The dip is the lowest clear local minimum from 390 to 750 nm, and its place is only rough.", "The lowest plasmon is taken as the first energy at which ε₁ rises through zero with an ε₂ under 2, or under 5 if that zero is sharp. The strongest peak of energy loss can lie far higher. Over 8 eV ε₁ often grazes zero, so the plasmon can be many eV wide, and another zero could have counted. Its energy hasn't been tested against measurement."], "values": {"unscreened_plasma_energy_of_free_electrons_eV": 4.22, "least_unscreened_plasma_energy_over_polarisations_eV": 1.05, "polarisation_of_plasmon_and_onset": "across c", "lowest_plasmon_eV": 16.07, "interband_onset_eV": null, "reflectance_percent": {"450 nm": 42, "550 nm": 35, "633 nm": 30, "650 nm": 29}, "permittivity_at_633_nm": {"ε1": 9.1, "ε2": 5.7}, "dip_in_reflectance": {"wavelength_nm": 670, "reflectance_percent": 29}, "interband_ε2": {"0.5 eV": 10, "0.75 eV": 7.4, "1 eV": 7.9, "1.25 eV": 6.9, "1.5 eV": 5.8, "2 eV": 5.7, "3 eV": 14, "5 eV": 10}, "colour_CIELAB": {"L*": 66, "a*": -2, "b*": -9, "C*": 9}, "sunlight_absorbed_by_an_opaque_piece_percent": 54, "daylight_through_a_10_nm_film_percent": 43, "width_of_hyperbolic_range_eV": 0.82, "absorption_of_a_small_sphere_in_water_um2_per_um3": {"400 to 700 nm": 9.1, "700 to 1350 nm": 11}, "mean_interband_ε2_from_800_to_2500_nm": 7.3}, "structure": {"origin_choice": 2, "cell": {"a": 4.429, "c": 9.121}, "sites": [["Th", "2c", 0.25, 0.25, 0.2644], ["Sb", "2a", 0.75, 0.25, 0], ["Te", "2c", 0.25, 0.25, 0.63]], "relaxed_in": "r²SCAN+rVV10", "starting_structure": "a calculated one from the Materials Project"}, "ground_state": {"method": "r²SCAN+rVV10", "program": "dft", "energy_above_hull_meV_per_atom": 0, "magnetic_order": "none"}, "notes_on_the_results": {"notes": ["The free electrons' plasma energy is 4.22 eV (5.1 across c and 1.0 along c). The plasmon is given for light polarised across c, where the crystal conducts best. That polarisation's ε₁ first rises through zero at 1.63 eV, but with an ε₂ of 6.1 that is too damped to count as a plasmon. The lowest zero that is sharp, or has little loss, is the plasmon at 16.07 eV.", "Up to 8 eV, the mean ε₂ of the transitions between bands has a local peak of 18 at 3.4 eV. For light polarised across c, the ε₂ of the transitions between bands is already over 1 at 0.3 eV, the lowest energy that is looked at, so no onset is given. A clear window, in which it stays under 1 just above the plasmon, is looked for only where the plasmon lies under 5 eV.", "At 633 nm, by axis, ε is 5.5 + 5.4i across c and 16 + 6.3i along c. Depending on the polarisation, it reflects 26% across c and 38% along c, a contrast of 13 points by the unrounded values.", "Between 0.5 and 5 eV, a small sphere of it in water absorbs with its most prominent peak at 1.50 eV, where its cross-section for each volume is 16 μm² per μm³ and ε is −2.1 + 6.7i for the polarisation that absorbs most. By 5 eV that cross-section has risen further, to 50. The sphere's plasmon needs ε₁ near −3.5 and a small ε₂.", "From 0.43 eV to 1.25 eV the crystal is hyperbolic: ε₁ is negative for one polarisation and positive for another, and in both larger in size than ε₂. The loss matters least at 0.70 eV, where ε is −46 + 16i across c and 13 + 4.7i along c. Its lower end is set by the positive ε₁, and just beyond it ε is 7.8 + 8.3i along c. Its upper end is set by the negative ε₁, and just beyond it ε is −8.0 + 8.0i across c."]}, "run_times": {"this_property": ["r²SCAN+rVV10 single point with independent-particle optics (6 atoms, 384 k-points, 73 empty bands): 23 min on 4 vCPUs (AMD EPYC)."]}}